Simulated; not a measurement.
{"material": "R-3m Bi(0001) on P4/mmm FePt(101)", "family": "joints between two conductors", "design": {"substrate": "FePt", "film": "Bi", "fit": 1}, "method": "One abrupt interface between two stoichiometric slabs in vacuum, at 0 K, with the film strained to the substrate. Indices are on the axes of each space group's standard setting. Each crystal was relaxed beforehand in r²SCAN+rVV10 in VASP. The learned potential PET-MAD ranked its faces and endings, and with D3 chose the arrangement, and but for magnetic metals and some other magnets set the film's thinning and inner displacements and each slab's far face, which DFT holds as they are. r²SCAN+rVV10 in our DFT code (PAW, 480 eV, dipole correction) relaxed up to 6 Å on each side of the interface, and the same atoms of each slab alone, for up to three pairs of endings. The values are those of the pair with the highest work of separation less the cost of its two cuts, which is the potential's less what the bare slabs gain in DFT.", "check_against_measurements": {"summary": "The works were compared with published values for 30 pairs. The 6 pairs of solid elements, whose values rest on estimated surface energies, were 0.27 J/m² off (root mean square), but the 24 of a metal on a carbide, nitride or boride, mostly measured as liquid drops and then raised by 28% (the median by which the solid metals' calculated surface energies exceed their liquids' measured surface tensions), were 1.3 J/m² too high on average, and their differences hardly beat predicting none (1.15 against 1.26 J/m²). The work functions of 41 faces, nearly all of elements, were 0.31 eV off, and 0.11 eV too low on average. Works between other compounds, and the distance, are unchecked. About a fifth of the library was added after this comparison: most of its magnets, ordered alloys and semimetals, every crystal of over 24 atoms, and those with Pr, Nd or a noble gas.", "properties": {"work of separation": {"bar": "missed, with an error in a change of 1.18 J/m², against a bar of 0.45 and 1.44 for predicting no change", "least_change_taken_as_resolved": "1.45 J/m²"}, "contact potential": {"bar": "missed, with an error in a change of 0.41 eV, against a bar of 0.30 and 0.82 for predicting no change", "least_change_taken_as_resolved": "0.45 eV"}}}, "warnings": ["Nothing tests how far the two crystals would react in time, or whether this interface could be grown. Other faces, endings or oxygen contents can give very different values."], "caution": "Some of these results are doubtful; see the notes after them.", "substrate": {"formula": "FePt", "space_group": "P4/mmm", "lattice_lengths_A": [2.727, 2.727, 3.709], "face": "(101)", "cells_in_the_ending": 1, "outer_planes_before_relaxing": "FePt, FePt at 2.2 Å", "on_the_relaxed_bare_face": "each element's outermost atom lies at a depth of 0.0 Å for Fe and 0.3 Å for Pt", "bare_work_function_eV": 4.8}, "film": {"formula": "Bi", "space_group": "R-3m", "lattice_lengths_A": [4.524, 4.524, 12.052], "face": "(0001)", "cells_in_the_ending": 1, "outer_planes_before_relaxing": "Bi, Bi at 1.6 Å", "note": "The lattice lengths are the unstrained crystal's, and the bare levels the strained film's.", "bare_work_function_eV": 4.34}, "fit": "2 cells of Bi(0001) on 3 of FePt(101), with [1-210] along [10-1], in 37.7 Å² and 48 atoms; the film is strained by +4.4% and +1.8% in the plane and −4.2% along its normal", "values": {"work_of_separation_J_per_m2": 1.54, "shortest_distance_across_A": 2.76, "contact_potential_eV": -0.46}, "standard_errors": {}, "definitions": {"work_of_separation_J_per_m2": "The energy to part the interface into two relaxed slabs, with the film still strained.", "shortest_distance_across_A": "The shortest distance between an atom of the substrate and one of the film.", "contact_potential_eV": "The film's work function less the substrate's, on the bare faces that join."}, "search": ["the learned potential PET-MAD, with D3's dispersion, relaxed 32 placings, and has a work of separation of 1.92 J/m² for this one", "FePt ends, before relaxing and in one cell of its face, in FePt, FePt at 2.2 Å", "Bi ends, before relaxing and in one cell of its face, in Bi, Bi at 1.6 Å", "FePt's (101) is (111) on the fcc-like axes that are often used for it", "the potential has no spin, and was given Cr in place of Fe", "in the search, ferromagnetic FePt kept its bulk's structure throughout"], "other_endings": [], "bonding": "shortest distance across 2.76 Å (Bi–Pt, the film's atom first); contacts within 1.17 times their covalent radii and 0.7 Å of both atoms' shortest: Bi–Pt 8.0 per nm² at 2.76–2.84 Å, Bi–Fe 13.3 per nm² at 2.91–3.23 Å", "structure": {"cell_A": [[0.0, 4.604, 0.0], [-8.182, 0.0, 0.0], [0.0, 0.0, 35.84]], "symbols": "Fe Pt Fe Pt Fe Pt Fe Pt Fe Pt Fe Pt Fe Pt Fe Pt Fe Pt Fe Pt Fe Pt Fe Pt Fe Pt Fe Pt Fe Pt Fe Pt Fe Pt Fe Pt Bi Bi Bi Bi Bi Bi Bi Bi Bi Bi Bi Bi", "substrate_atoms": 36, "positions_from_the_learned_potential_A": [[-5.45, 1.13, 6.55], [-4.09, 3.43, 6.55], [-5.45, 2.75, 8.74], [-4.09, 0.44, 8.74], [-5.45, 4.36, 10.94], [-4.09, 2.06, 10.94], [-5.45, 1.37, 13.14], [-4.09, 3.67, 13.14], [-5.45, 2.99, 15.33], [-4.09, 0.69, 15.33], [-5.45, 0.0, 17.53], [-4.09, 2.3, 17.53], [-2.73, 1.13, 6.55], [-1.36, 3.43, 6.55], [-2.73, 2.75, 8.74], [-1.36, 0.44, 8.74], [-2.73, 4.36, 10.94], [-1.36, 2.06, 10.94], [-2.73, 1.37, 13.14], [-1.36, 3.67, 13.14], [-2.73, 2.99, 15.33], [-1.36, 0.69, 15.33], [-2.73, 0.0, 17.53], [-1.36, 2.3, 17.53], [0.0, 1.13, 6.55], [-6.82, 3.43, 6.55], [0.0, 2.75, 8.74], [-6.82, 0.44, 8.74], [0.0, 4.36, 10.94], [-6.82, 2.06, 10.94], [0.0, 1.37, 13.14], [-6.82, 3.67, 13.14], [0.0, 2.99, 15.33], [-6.82, 0.69, 15.33], [0.0, 0.0, 17.53], [-6.82, 2.3, 17.53], [-1.44, 3.59, 29.29], [-0.06, 1.29, 27.76], [-2.75, 1.29, 25.27], [-1.34, 3.64, 23.75], [-4.06, 0.97, 19.89], [-1.67, 3.58, 19.92], [-5.53, 1.29, 29.29], [-4.15, 3.59, 27.76], [-6.84, 3.59, 25.27], [-5.51, 1.29, 23.71], [-8.14, 1.13, 21.47], [-6.46, 3.57, 19.95]], "relaxed_positions_A": [[-5.45, 1.13, 6.55], [-4.09, 3.43, 6.55], [-5.45, 2.75, 8.74], [-4.09, 0.44, 8.74], [-5.45, 4.36, 10.94], [-4.09, 2.06, 10.94], [-5.47, 1.39, 13.15], [-4.09, 3.69, 13.11], [-5.46, 2.95, 15.27], [-4.09, 0.67, 15.31], [-5.41, 0.08, 17.52], [-4.09, 2.39, 17.46], [-2.73, 1.13, 6.55], [-1.36, 3.43, 6.55], [-2.73, 2.75, 8.74], [-1.36, 0.44, 8.74], [-2.73, 4.36, 10.94], [-1.36, 2.06, 10.94], [-2.71, 1.39, 13.15], [-1.36, 3.69, 13.12], [-2.73, 2.94, 15.26], [-1.36, 0.64, 15.37], [-2.78, 0.08, 17.49], [-1.36, 2.39, 17.45], [0.0, 1.13, 6.55], [-6.82, 3.43, 6.55], [0.0, 2.75, 8.74], [-6.82, 0.44, 8.74], [0.0, 4.36, 10.94], [-6.82, 2.06, 10.94], [0.0, 1.39, 13.16], [-6.82, 3.7, 13.12], [0.0, 2.93, 15.26], [-6.83, 0.64, 15.38], [0.0, 0.09, 17.62], [-6.83, 2.41, 17.48], [-1.32, 3.41, 29.19], [0.06, 1.11, 27.66], [-2.63, 1.11, 25.17], [-1.22, 3.45, 23.61], [-4.07, 1.02, 19.94], [-1.84, 3.44, 19.96], [-5.41, 1.11, 29.19], [-4.03, 3.41, 27.66], [-6.72, 3.41, 25.17], [-5.38, 1.1, 23.56], [-8.15, 0.99, 21.24], [-6.33, 3.42, 20.02]], "largest_force_eV_per_A": 0.061}, "notes_on_the_results": {"warnings": ["Bi has few states at its Fermi level, which its faces, strain or doping can therefore move, and it's calculated without spin–orbit coupling.", "The joined cell has rearranged, moving an atom of Bi in Bi by 2.6 Å, and another search could end elsewhere."]}, "run_times": ["structure search with the learned potential PET-MAD and D3 (48 atoms): 85 s on 16 vCPUs (AMD EPYC).", "r²SCAN+rVV10 relaxation of a slab in our DFT code, 3 runs (12 to 48 atoms): 25 to 529 s each on 16 vCPUs (AMD EPYC, Intel Xeon).", "r²SCAN+rVV10 single point of a slab in our DFT code (48 atoms): 373 s on 60 vCPUs (Intel Xeon).", "r²SCAN+rVV10 single point of a slab in our DFT code, 2 runs (12 to 36 atoms): 26 to 431 s each on 16 vCPUs (AMD EPYC, Intel Xeon)."]}